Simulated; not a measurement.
{"formula": "Cd2ZnTe2Se", "space_group": "Cmc2_1", "property": "self-trapping of a carrier as a small polaron", "of": {"carrier": "electron"}, "method": {"name": "r²SCAN+rVV10 supercell at one k-point, searched from several distortions in PBEsol, with the carrier's self-interaction avoided by taking its energy from an orbital of the distorted, neutral cell and its forces from a run with a twentieth of it", "program": "VASP 6.6.1, with our DFT code for the permittivities", "known_error": "In 34 cases in oxides and halides, of which only three were free holes, it agreed with measurement on whether a carrier traps itself."}, "notes": ["A starting distortion around a single atom was calculated for Cd and Zn, and for no other element.", "The values leave out spin–orbit coupling.", "The remaining notes are on the crystal's structure and ground state.", "The gap in r²SCAN+rVV10 is typically 20 to 30% too narrow, by our tests.", "With spin–orbit coupling a gap in r²SCAN+rVV10 is usually too narrow, so it needn't be nearer the real one than the gap without."], "values": {"trapping_energy_eV": 0.0}, "structure": {"cell": {"a": 13.283, "b": 7.594, "c": 7.158}, "sites": [["Cd", "8b", 0.1564, 0.1779, 0], ["Zn", "4a", 0, 0.3558, 0.4768], ["Te", "8b", 0.1562, 0.1794, 0.6063], ["Se", "4a", 0, 0.3562, 0.1321]], "relaxed_in": "r²SCAN+rVV10", "starting_structure": "a calculated one from the Alexandria database"}, "ground_state": {"method": "r²SCAN+rVV10", "program": "our DFT code", "energy_above_hull_meV_per_atom": 30, "magnetic_order": "none"}, "notes_on_the_results": {"notes": ["The supercell has 48 atoms, and its images lie 10.4 Å apart. In that cell, at one mean-value k-point, away from Γ, VASP relaxed three starting distortions with PBEsol, in which none bound the electron, and then the likeliest of them with r²SCAN+rVV10. In r²SCAN+rVV10, at that k-point, the undistorted cell's lowest empty orbital is 46% on Cd, 27% on Te, 14% on Se and 13% on Zn, counting only what lies within spheres about the atoms, which would miss much of it if it is s-like.", "No self-trapped electron was found. From the likeliest starting structure it spread too far to count as localised in both functionals, even when the forces that it exerts on the atoms were artificially increased. So the trapping energy is given as 0. A large polaron, wider than the cell, isn't ruled out."]}, "run_times": {"this_property": ["Our DFT code, r²SCAN single point, 2 runs (12 atoms): 11 s (36 k-points) and 20 s (120 k-points) on 4 vCPUs (AMD EPYC 9R45).", "Our DFT code, r²SCAN single point with band energies, 2 runs (12 atoms, 36 k-points): 37 s (bands at 4 k-points) and 43 s (bands at 51 k-points) on 4 vCPUs (Intel Xeon).", "Our DFT code, r²SCAN DFPT Γ-point phonons, permittivity and Born charges with their ground state (12 atoms, 72 k-points, 6×6×6 k-mesh for the density and further k-points of its own for the field's response): 3.8 min on 16 vCPUs (Intel Xeon).", "pydefect, finite-size charge corrections: 3 s on 4 vCPUs (Intel Xeon)."]}}